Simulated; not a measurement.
{"formula": "In2(TeO3)3", "space_group": "Pnma", "property": "elastic stiffness", "method": {"name": "r²SCAN, from the stresses under strains of about 1% with the atoms relaxed, at 0 K", "program": "dft", "known_error": "In our tests of r²SCAN on semiconductors and insulators without moments, the bulk modulus was typically 6% from the measured one (167 crystals), and the shear modulus 4%, mostly too high (57)."}, "notes": ["The constants are the independent ones, in Voigt's notation, with x along a and y in the plane of a and b.", "The first three moduli are a polycrystal's, as Hill's means of Reuss's and Voigt's bounds, and they give the sound speeds and the Debye temperature. The hydrostatic bulk modulus is a single crystal's, in the limit of zero pressure. The minimum conductivity is Cahill's estimate of what vibrations alone would carry in the same solid fully disordered, at high temperature, and isn't the crystal's.", "An elastically stable crystal can still have unstable vibrations.", "The values leave out spin–orbit coupling.", "The remaining notes are on the crystal's structure and ground state.", "The gap in r²SCAN is typically 20 to 30% too narrow, by our tests."], "values": {"bulk_modulus_GPa": 62.4, "shear_modulus_GPa": 33.0, "young_modulus_GPa": 84.2, "poisson_ratio": 0.28, "elastically_stable": true, "elastic_constants_GPa": {"C11": 91.9, "C12": 35.0, "C13": 40.6, "C22": 155, "C23": 30.1, "C33": 112, "C44": 28.6, "C55": 37.7, "C66": 22.3}, "density_g_per_cm3": 6.13, "hydrostatic_bulk_modulus_GPa": 61.6, "bulk_modulus_bounds_GPa": [61.6, 63.3], "shear_modulus_bounds_GPa": [31.5, 34.6], "universal_anisotropy_index": 0.52, "bulk_over_shear_modulus": 1.89, "young_moduli_along_x_y_z_GPa": [73.2, 139, 92.2], "linear_compressibilities_along_x_y_z_per_TPa": [7.06, 3.82, 5.36], "longitudinal_sound_speed_km_per_s": 4.17, "transverse_sound_speed_km_per_s": 2.32, "mean_sound_speed_km_per_s": 2.58, "debye_temperature_K": 314, "minimum_lattice_thermal_conductivity_W_per_m_K": 0.82}, "structure": {"cell": {"a": 8.151, "b": 18.334, "c": 5.483}, "sites": [["In", "8d", 0.1872, 0.0632, 0.2065], ["Te", "4c", 0.1535, 0.25, 0.272], ["Te", "8d", 0.1354, 0.6303, 0.1854], ["O", "4c", 0.3552, 0.25, 0.4461], ["O", "8d", 0.065, 0.572, 0.9087], ["O", "8d", 0.1534, 0.1242, 0.5417], ["O", "8d", 0.1772, 0.5414, 0.3757], ["O", "8d", 0.2087, 0.1734, 0.0513]], "relaxed_in": "r²SCAN", "starting_structure": "a calculated one from the Materials Project"}, "ground_state": {"method": "r²SCAN", "program": "dft", "energy_above_hull_meV_per_atom": 0, "magnetic_order": "none"}, "run_times": {"this_property": ["r²SCAN relaxation in a fixed cell for the elastic constants, 3 runs (56 atoms, 24 k-points): from 62 s to 75 s (both of those: 6 steps) on 16 vCPUs, summing to 3.5 min.", "r²SCAN relaxation in a fixed cell for the elastic constants, 4 runs (56 atoms, 24 k-points): from 2.2 min (4 steps) to 3.1 min (7 steps) on 4 vCPUs, summing to 10 min.", "Together these used 95 vCPU-minutes."]}}